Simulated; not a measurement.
{"formula": "Hf2Co4Ga3", "space_group": "C2/m", "property": "Bader charges", "method": {"name": "r²SCAN, with Bader's analysis of the density", "program": "our DFT code", "known_error": "In our tests on over 100 crystals, our DFT code's and VASP's mean charges of an element differed by 0.01 e in the median, and by about 0.3 e at most, in perchlorates, where our DFT code's match a calculation with all the electrons."}, "notes": ["Sites are numbered by element in the order of the structure's list, and are given only where an element's atoms differ by 0.05 e or more.", "A Bader charge is not an oxidation state: in a salt it's usually smaller, and in an alloy it also counts how the atoms share the space.", "Our own script averages the atoms' charges, and gives any maximum of the density on a bond between two like atoms of a non-metal or metalloid to those atoms.", "Electrons between the atoms, as in an electride, count as an atom's unless the density has a maximum there.", "The values leave out spin–orbit coupling.", "The remaining notes are on the crystal's structure and ground state.", "r²SCAN puts the magnetic metals Cr, Fe and Co too low in energy beside many of their compounds, so one that has been made can seem unstable, most of all where that element is among its competing phases.", "r²SCAN can give a metal moments that are too large, or that the real one lacks, and can choose the wrong order."], "caution": "The crystal's structure or ground state is in some doubt; see the notes after the results.", "structure": {"cell": {"a": 7.471, "b": 4.323, "c": 7.862, "beta": 96.63}, "sites": [["Hf", "4i", 0.3605, 0, 0.2225], ["Co", "4i", 0.0418, 0, 0.3423], ["Co", "4i", 0.3202, 0, 0.8948], ["Ga", "2a", 0, 0, 0], ["Ga", "4i", 0.2833, 0, 0.588]], "relaxed_in": "r²SCAN", "starting_structure": "a calculated one from the Alexandria database"}, "values": {"mean_charges_e": {"Hf": 1.49, "Co": -0.62, "Ga": -0.17}, "charges_of_unlike_sites_e": {"Co1": -0.58, "Co2": -0.66, "Ga1": -0.08, "Ga2": -0.22}, "mean_basin_volumes_Å3": {"Hf": 13.1, "Co": 14.1, "Ga": 14.5}}, "ground_state": {"method": "r²SCAN", "program": "our DFT code", "energy_above_hull_meV_per_atom": 68, "magnetic_order": "antiferromagnetic", "kind_of_order_is_decided_in_this_method": false}, "notes_on_the_results": {"notes": ["The remaining notes are on the crystal's structure and ground state.", "The magnetic order is undecided, since the lowest states are too close to rank with confidence."]}, "run_times": {"this_property": ["Our DFT code, r²SCAN single point with Bader charges (18 atoms, 392 k-points, spin-polarised): 87 s on 16 vCPUs (AMD EPYC)."]}}